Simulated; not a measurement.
{"formula": "YInBi2", "space_group": "P4/mmm", "property": "plasma frequency and Fermi velocity", "method": {"name": "r²SCAN+rVV10", "program": "The DFT code and BoltzTraP2 26.3.1", "known_error": "In our tests on 28 metals, its plasma frequencies missed the measured ones by 13% in the median and were mostly too high, most of all in the magnets Fe and FeSn, at 1.7 and 2.6 times the measured."}, "notes": ["BoltzTraP2 interpolated the bands from 432 irreducible k-points. The sums over the Fermi surface are at 300 K, without spin–orbit coupling. The plasma frequency is Drude's, unscreened. All electrons are taken to have one mean free path λ, which isn't calculated. Correlations that make electrons heavier are left out."], "structure": {"cell": {"a": 5.145, "c": 4.212}, "sites": [["Y", "1a", 0, 0, 0], ["In", "1c", 0.5, 0.5, 0], ["Bi", "2e", 0, 0.5, 0.5]], "relaxed_in": "r²SCAN+rVV10", "starting_structure": "a calculated one from the Alexandria database"}, "values": {"plasma_frequency_eV": 6.97, "rms_fermi_velocity_1e5_m_per_s": 9.63, "resistivity_times_mean_free_path_1e-16_ohm_m2": 10.5, "lowest_plasma_frequency_eV": 6.75, "highest_plasma_frequency_eV": 7.08, "resistivity_times_mean_free_path_along_best_axis_1e-16_ohm_m2": 10.3, "resistivity_times_mean_free_path_along_worst_axis_1e-16_ohm_m2": 10.9}, "ground_state": {"method": "r²SCAN+rVV10", "program": "dft", "energy_above_hull_meV_per_atom": 150, "magnetic_order": "none"}, "notes_on_the_results": {"notes": ["The plasma frequency is 7.08 eV in the ab plane and 6.75 along c, with a root mean square of 6.97. On their own k-mesh, these sums have 0.56 states per eV and atom at the Fermi level.", "The resistivity times λ is 10.3 × 10⁻¹⁶ Ω m² in the ab plane and 10.9 along c, with a harmonic mean of 10.5."]}, "run_times": {"this_property": ["r²SCAN+rVV10 single point with band energies, 2 runs (4 atoms, 384 k-points): 16 s (bands at 80 k-points) and 19 s (bands at 180 k-points) on 4 vCPUs (Intel Xeon).", "r²SCAN+rVV10 single point with band energies, 3 runs (4 atoms, 384 k-points): from 5 s to 10 s (both of those: bands at 320 k-points) on 16 vCPUs, summing to 22 s.", "BoltzTraP2, band interpolation and Boltzmann transport, 3 runs (4 atoms, 4 bands): from 9 s (80 irreducible k-points) to 13 s (432 irreducible k-points) on 4 vCPUs (AMD EPYC), summing to 33 s.", "Together these used 10 vCPU-minutes."]}}